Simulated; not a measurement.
{"formula": "LaSc2Pd4Al", "space_group": "R-3m", "property": "electric field gradients and quadrupole couplings", "method": {"name": "r²SCAN", "program": "our DFT code", "known_error": "In our tests on 74 crystals, 83 quadrupole couplings of various elements lay typically 10% from the measured ones, and within 25% four times in five, though small ones can be far off."}, "notes": ["The gradients are for atoms at rest. Vzz is the tensor's principal value of largest size. A coupling is the size of eQVzz/h, for the isotope's tabulated quadrupole moment Q (Stone, IAEA, INDC(NDS)-0833, 2021). A site's number counts its element's sites in the structure's order."], "caution": "Some of these results are doubtful; see the notes after them.", "values": {"sites": {"La": {"Vzz_1e21_V_per_m2": -1.16, "asymmetry": 0.0, "isotope": "139La", "quadrupole_coupling_size_MHz": 5.79, "highest_NQR_line_MHz": 1.24}, "Sc": {"Vzz_1e21_V_per_m2": 4.07, "asymmetry": 0.0, "isotope": "45Sc", "quadrupole_coupling_size_MHz": 21.7, "highest_NQR_line_MHz": 4.64}, "Pd1": {"Vzz_1e21_V_per_m2": 6.67, "asymmetry": 0.0, "isotope": "105Pd", "quadrupole_coupling_size_MHz": 106, "highest_NQR_line_MHz": 31.9}, "Pd2": {"Vzz_1e21_V_per_m2": -1.13, "asymmetry": 0.0, "isotope": "105Pd", "quadrupole_coupling_size_MHz": 18.1, "highest_NQR_line_MHz": 5.43}, "Al": {"Vzz_1e21_V_per_m2": 0.11, "asymmetry": 0.0, "Vzz_axis": "along c (towards a neighbouring Pd)", "isotope": "27Al", "quadrupole_coupling_size_MHz": 0.389, "highest_NQR_line_MHz": 0.117}}}, "structure": {"cell": {"a": 4.542, "c": 26.075}, "sites": [["La", "3a", 0, 0, 0], ["Sc", "6c", 0, 0, 0.2361], ["Pd", "6c", 0, 0, 0.1338], ["Pd", "6c", 0, 0, 0.4024], ["Al", "3b", 0, 0, 0.5]], "relaxed_in": "r²SCAN", "starting_structure": "a calculated one from the Alexandria database"}, "ground_state": {"method": "r²SCAN", "program": "our DFT code", "energy_above_hull_meV_per_atom": 56, "magnetic_order": "none"}, "notes_on_the_results": {"notes": ["At Al, a coarser mesh of k-points changes the gradient by 5%.", "By Löwdin's projections, Al's p orbital along the axis of Vzz holds 0.76 electrons, and the two across it 0.88 each on average. These counts move charge from anions to cations, so they compare only between sites with like neighbours, and to about 0.03 electron. In our tests an imbalance of under 0.2 electron followed the gradient poorly.", "The gradient at Pd1 and Pd2 is what is left of large parts that cancel. In our repeats of gradients over 0.3 × 10²¹ V/m² that passed our other checks, our DFT code's and VASP's sizes differed by over a quarter at 3 of 36 sites of Pd and 12 of 55 of Pt.", "At La, Sc, Pd1 and Pd2, a coarser mesh of k-points may change the gradient by up to a quarter, or by 0.04 × 10²¹ V/m² where it is small."]}, "run_times": {"this_property": ["Our DFT code, r²SCAN single point with electric field gradients, 2 runs (8 atoms): 10 s (1,372 k-points) and 15 s (2,916 k-points) on 16 vCPUs (AMD EPYC).", "Our DFT code, r²SCAN single point (8 atoms, 722 k-points): 27 s on 4 vCPUs (AMD EPYC).", "Together these used 8.5 vCPU-minutes."]}}